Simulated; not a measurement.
{"material": "amorphous SiO₂/largely crystalline HfO₂ with an oxide layer of 75% V and 25% Dy", "family": "dipole layers between amorphous silica and largely crystalline hafnia", "design": {"dopant": "V", "codopant": "Dy", "share": 25}, "added_cations_1e14_per_cm2": {"Dy": 1.81, "V": 5.44}, "method": "Learned potentials made this structure. NEP89 quenched the two films, and PET-MAD relaxed them, and then, with every mass set to 25 u, melted the middle of the stack at 5000 K, held it at 3200 K for 4.5 ps, cooled it to 1400 K in 9 ps and then to 100 K, and relaxed it. r²SCAN in our DFT code at 500 eV (PAW, Γ point, dipole correction) then relaxed it for up to 12 steps, towards 0.12 eV/Å. Atoms tagged 0 stayed where the potentials put them, and those tagged 2 moved as one body. The undoped stacks' and crystalline oxides' values were calculated beforehand in our DFT code, with the same PAW files. A threshold shift is the vacuum step of a blank, which is the same stack with a layer of HfO₂, less this stack's. The learned potential is poor for open 4f shells, so it melted Y in place of Dy, and only the DFT relaxation tells the two apart. There Dy is trivalent, with its 4f electrons held in the core, so their levels are left out of the gap.", "check_against_measurements": "This method missed its check: for six elements, differences between mean shifts were 0.32 V off, where 0.25 was allowed and predicting no change gives 0.44. That supports a large change's direction, and not its size. The other quantities are unchecked. Measured with Dy alone, in other stacks: about −0.25 V from a 1 nm cap, of which an unknown share reached the interface (Van Elshocht et al., Journal of Vacuum Science and Technology B 27, 209, 2009). No measured shift was compared for V.", "limits": "There is no silicon channel, gate metal or fixed charge, and the layer was put at the interface by hand. The potentials have no explicit long-range electrostatics. PET-MAD's energies favour large dipoles more than r²SCAN's do, so it probably exaggerates differences between layers. The slab's free faces can set its gap. The melt's height is fixed by an assumed volume for each oxide, which the added thickness mostly repeats.", "note": "This is one small glass. Its step scatters from glass to glass by 0.6 to 1.2 V, depending on the layer, so only the mean of many is a prediction. A state's shares are as our DFT code divides it among the atoms, and another division would give other shares.", "caution": "Some of these results are doubtful; see the notes after them.", "zero_of_the_shifts": "The blank only adds HfO₂ to HfO₂, which should shift nothing, yet its vacuum step lies 0.26 ± 0.05 V from that of the stack with no layer, for an unknown cause. So the zero of these shifts is unsure by about that much, and those from the blank were mostly more negative than the measured ones. This layer's mean shift is negative from the blank and positive from the stack with no layer, so the calculation doesn't show which way it moves a threshold.", "threshold_shift_of_all_cells_V": {"mean": -0.246, "standard_error": 0.07, "cells": 124, "mean_from_the_stack_with_no_layer": 0.017}, "r2SCAN": {"vacuum_step_hafnia_less_silica_eV": -0.308, "slab_gap_eV": 1.629, "highest_filled_state_shares": {"O": 0.95, "Si": 0.0, "Hf": 0.04, "V": 0.0, "Dy": 0.0}, "lowest_empty_state_shares": {"O": 0.26, "Si": 0.02, "Hf": 0.0, "V": 0.72, "Dy": 0.0}, "threshold_shift_V": -1.03, "largest_force_left_eV_per_angstrom": 0.124, "dopants": {"Dy": {"effective_coordination_number": 5.22, "oxygen_bond_angstrom": 2.229, "share_of_its_oxygens_on_Si": 0.18, "share_of_its_oxygens_on_Hf": 0.64}, "V": {"effective_coordination_number": 4.1, "oxygen_bond_angstrom": 1.736, "share_of_its_oxygens_on_Si": 0.21, "share_of_its_oxygens_on_Hf": 0.58}}, "Si_O_Si_bridges": 44, "oxygens_on_one_Si": 7, "O_O_bonds": 0}, "structure_from_the_learned_potentials": {"cell_angstrom": [10.5, 10.5, 30.0], "elements": "O Si O O O O Si O O O Si O O O Si O O Si O Si O Si O O O Si O Si Si O Si Si O O O O Si O O O O O Si O O O O O Si Si Si Si O O O O O O O O Si O O Si Si Si O O Si O Si O Hf O O O Hf Hf Hf O O O Hf Hf O O O Hf Hf O O Hf O O O O Hf O O Hf Hf Hf O O O O O O Hf O Hf O O O O O Hf O Hf Hf O Hf O Hf O O O O O O Hf O Hf O O O O O Hf Hf O O O O O O V V O V O V O O O V O O O O O O Dy V O O O O O Dy", "tags": "10101111011001011011101010001011110111000010000100101010010000010110110022222221112212211212111112211222112221112121212121212121221122121211121111111111111111111111111111", "positions_angstrom": [[4.609, 1.486, 14.793], [9.276, 6.598, 8.882], [0.892, 0.07, 10.669], [2.996, 5.014, 5.165], [7.015, 2.735, 10.877], [7.572, 7.937, 11.976], [0.521, 5.75, 12.618], [8.467, 1.009, 15.259], [1.563, 6.036, 6.896], [8.7, 6.234, 10.319], [10.435, 1.231, 11.302], [9.256, 2.443, 7.45], [2.486, 1.594, 8.89], [6.248, 9.791, 13.399], [8.118, 1.306, 7.339], [7.599, 0.071, 11.199], [5.052, 3.764, 12.085], [5.619, 5.34, 8.436], [3.055, 8.272, 11.007], [2.222, 0.992, 10.339], [7.55, 2.891, 13.355], [3.418, 9.474, 7.419], [0.208, 4.675, 16.375], [8.483, 7.932, 8.364], [5.524, 9.171, 10.87], [4.455, 5.193, 5.868], [5.246, 6.572, 5.506], [1.819, 4.564, 6.233], [3.998, 9.477, 10.567], [4.248, 5.209, 7.526], [0.972, 3.918, 15.157], [1.339, 3.861, 10.221], [1.425, 7.06, 12.522], [0.55, 4.838, 11.22], [0.328, 7.123, 8.829], [2.93, 4.176, 10.328], [6.738, 9.362, 11.962], [1.3, 2.332, 11.047], [0.644, 3.569, 8.737], [4.739, 2.2, 7.582], [10.146, 8.079, 6.455], [4.772, 8.794, 6.844], [8.198, 6.455, 11.842], [6.522, 4.073, 7.917], [7.016, 1.912, 6.305], [3.622, 9.763, 9.022], [6.17, 6.789, 7.964], [3.475, 0.448, 11.172], [5.922, 2.996, 6.826], [5.887, 7.631, 6.591], [7.729, 1.411, 10.307], [8.675, 8.676, 6.938], [9.848, 1.089, 12.775], [8.685, 10.321, 6.987], [9.333, 1.768, 10.294], [0.257, 4.085, 6.13], [2.465, 3.141, 6.754], [9.485, 6.22, 12.811], [2.119, 8.528, 7.272], [7.323, 1.287, 8.754], [10.026, 3.853, 7.583], [3.101, 0.407, 6.686], [5.366, 3.873, 5.566], [4.224, 4.826, 11.156], [0.922, 7.451, 7.335], [6.69, 3.669, 12.163], [7.193, 5.21, 12.152], [9.201, 5.213, 7.984], [3.002, 7.449, 12.418], [5.256, 5.318, 9.993], [3.167, 1.871, 7.434], [7.318, 8.254, 6.101], [9.682, 2.388, 23.305], [8.327, 9.392, 24.766], [3.077, 5.888, 24.775], [8.327, 5.887, 24.767], [9.695, 5.887, 23.298], [7.026, 4.135, 24.404], [9.695, 9.389, 23.297], [9.447, 2.461, 21.024], [7.282, 1.16, 18.614], [6.779, 7.557, 18.977], [1.78, 7.638, 24.405], [7.032, 7.638, 24.397], [1.736, 5.853, 20.98], [8.269, 0.652, 22.815], [5.877, 2.39, 24.833], [7.183, 7.697, 16.958], [8.012, 7.698, 20.703], [3.019, 4.13, 22.824], [8.039, 3.601, 16.25], [1.772, 0.64, 24.412], [1.403, 4.095, 19.142], [9.387, 9.33, 21.209], [6.903, 5.918, 20.941], [0.522, 9.687, 17.858], [5.258, 9.202, 19.117], [0.625, 2.388, 24.835], [5.548, 4.136, 23.02], [8.769, 0.586, 17.43], [2.764, 4.079, 20.705], [4.443, 5.888, 23.303], [0.299, 4.136, 23.022], [5.887, 5.893, 24.825], [1.685, 2.3, 20.941], [6.883, 2.368, 20.892], [3.031, 7.64, 22.821], [5.547, 0.642, 23.021], [4.431, 2.389, 23.312], [3.176, 9.5, 18.545], [3.023, 0.727, 20.62], [4.248, 7.417, 19.256], [5.888, 9.387, 24.827], [4.002, 9.337, 21.145], [5.558, 7.64, 23.009], [4.212, 4.164, 19.277], [7.026, 0.641, 24.404], [4.206, 2.422, 21.122], [4.442, 9.39, 23.305], [5.49, 5.777, 19.474], [3.068, 2.391, 24.793], [2.924, 7.508, 20.756], [8.27, 4.129, 22.816], [8.054, 4.14, 20.681], [0.636, 5.892, 24.829], [5.635, 9.119, 17.136], [3.076, 9.391, 24.777], [6.86, 9.503, 20.55], [0.299, 0.642, 23.022], [3.018, 0.652, 22.826], [5.51, 2.52, 19.284], [5.676, 5.907, 17.348], [1.774, 4.135, 24.411], [8.319, 2.39, 24.784], [3.53, 6.515, 15.872], [0.31, 7.639, 23.012], [4.758, 2.506, 17.233], [8.282, 7.64, 22.811], [8.029, 0.694, 20.657], [0.313, 2.442, 19.34], [2.776, 10.428, 16.082], [0.635, 9.385, 24.828], [6.759, 4.162, 19.099], [9.386, 5.859, 21.127], [9.33, 4.116, 18.964], [8.564, 6.058, 17.166], [2.146, 10.395, 17.616], [5.017, 5.952, 15.77], [9.422, 7.864, 19.27], [4.168, 2.788, 15.692], [9.606, 0.405, 19.351], [0.157, 9.205, 19.647], [4.22, 5.865, 21.207], [2.353, 3.198, 15.529], [4.75, 0.656, 19.435], [8.924, 2.012, 14.066], [3.769, 6.02, 12.115], [1.359, 7.848, 19.469], [10.096, 2.081, 17.446], [2.073, 1.333, 18.671], [10.273, 2.883, 14.603], [6.109, 7.26, 15.207], [0.24, 5.954, 19.414], [9.08, 4.433, 17.13], [1.095, 4.866, 13.842], [4.972, 4.255, 15.104], [1.307, 9.952, 20.667], [3.607, 8.318, 13.587], [8.401, 9.204, 16.835], [4.753, 9.505, 14.956]]}, "structure_after_r2SCAN": {"cell_angstrom": [10.5, 10.5, 30.0], "elements": "O Si O O O O Si O O O Si O O O Si O O Si O Si O Si O O O Si O Si Si O Si Si O O O O Si O O O O O Si O O O O O Si Si Si Si O O O O O O O O Si O O Si Si Si O O Si O Si O Hf O O O Hf Hf Hf O O O Hf Hf O O O Hf Hf O O Hf O O O O Hf O O Hf Hf Hf O O O O O O Hf O Hf O O O O O Hf O Hf Hf O Hf O Hf O O O O O O Hf O Hf O O O O O Hf Hf O O O O O O V V O V O V O O O V O O O O O O Dy V O O O O O Dy", "tags": "10101111011001011011101010001011110111000010000100101010010000010110110022222221112212211212111112211222112221112121212121212121221122121211121111111111111111111111111111", "positions_angstrom": [[4.397, 1.391, 14.352], [9.276, 6.598, 8.882], [0.833, 0.066, 10.62], [2.996, 5.014, 5.165], [6.985, 2.763, 10.777], [7.543, 7.921, 11.933], [0.452, 5.73, 12.57], [8.407, 0.828, 15.052], [1.563, 6.036, 6.896], [8.676, 6.224, 10.303], [10.382, 1.226, 11.283], [9.256, 2.443, 7.45], [2.486, 1.594, 8.89], [6.236, 9.78, 13.351], [8.118, 1.306, 7.339], [7.558, 0.059, 11.145], [4.991, 3.719, 11.993], [5.619, 5.34, 8.436], [3.014, 8.181, 10.873], [2.176, 0.968, 10.327], [7.44, 2.787, 13.231], [3.418, 9.474, 7.419], [0.135, 4.571, 16.226], [8.483, 7.932, 8.364], [5.477, 9.136, 10.862], [4.455, 5.193, 5.868], [5.246, 6.572, 5.506], [1.819, 4.564, 6.233], [3.952, 9.434, 10.563], [4.248, 5.209, 7.526], [0.963, 3.825, 15.006], [1.312, 3.843, 10.218], [1.331, 7.053, 12.424], [0.484, 4.811, 11.184], [0.328, 7.123, 8.829], [2.892, 4.176, 10.281], [6.717, 9.35, 11.918], [1.282, 2.318, 11.035], [0.644, 3.569, 8.737], [4.739, 2.2, 7.582], [10.146, 8.079, 6.455], [4.772, 8.794, 6.844], [8.139, 6.428, 11.819], [6.522, 4.073, 7.917], [7.016, 1.912, 6.305], [3.622, 9.763, 9.022], [6.17, 6.789, 7.964], [3.4, 0.385, 11.184], [5.922, 2.996, 6.826], [5.887, 7.631, 6.591], [7.722, 1.419, 10.299], [8.675, 8.676, 6.938], [9.72, 1.132, 12.705], [8.685, 10.321, 6.987], [9.322, 1.776, 10.233], [0.257, 4.085, 6.13], [2.465, 3.141, 6.754], [9.412, 6.167, 12.801], [2.119, 8.528, 7.272], [7.323, 1.287, 8.754], [10.026, 3.853, 7.583], [3.101, 0.407, 6.686], [5.366, 3.873, 5.566], [4.174, 4.814, 11.114], [0.922, 7.451, 7.335], [6.626, 3.642, 12.089], [7.124, 5.188, 12.104], [9.201, 5.213, 7.984], [2.909, 7.415, 12.311], [5.218, 5.346, 9.978], [3.167, 1.871, 7.434], [7.318, 8.254, 6.101], [9.6, 2.149, 22.879], [8.245, 9.153, 24.34], [2.994, 5.649, 24.35], [8.244, 5.648, 24.341], [9.613, 5.648, 22.873], [6.943, 3.896, 23.979], [9.612, 9.15, 22.871], [9.35, 2.252, 20.603], [7.36, 0.784, 18.232], [6.693, 7.334, 18.56], [1.698, 7.398, 23.98], [6.95, 7.399, 23.971], [1.635, 5.648, 20.537], [8.186, 0.413, 22.389], [5.795, 2.151, 24.408], [7.019, 7.518, 16.518], [7.932, 7.429, 20.282], [2.936, 3.891, 22.398], [8.218, 3.339, 15.584], [1.69, 0.401, 23.987], [1.331, 3.836, 18.753], [9.353, 9.027, 20.787], [6.802, 5.68, 20.523], [0.368, 9.474, 17.424], [5.191, 8.982, 18.772], [0.542, 2.149, 24.409], [5.465, 3.897, 22.595], [8.9, 0.18, 17.088], [2.678, 3.865, 20.303], [4.36, 5.649, 22.877], [0.217, 3.896, 22.596], [5.805, 5.654, 24.399], [1.6, 2.046, 20.568], [6.804, 2.12, 20.455], [2.949, 7.401, 22.395], [5.464, 0.403, 22.595], [4.348, 2.15, 22.886], [3.111, 9.256, 18.011], [2.939, 0.485, 20.237], [4.149, 7.217, 18.87], [5.806, 9.148, 24.401], [3.978, 9.112, 20.706], [5.475, 7.401, 22.583], [4.119, 3.923, 18.858], [6.943, 0.402, 23.978], [4.123, 2.19, 20.702], [4.36, 9.151, 22.879], [5.369, 5.561, 19.07], [2.986, 2.152, 24.368], [2.765, 7.348, 20.316], [8.187, 3.89, 22.391], [7.956, 3.911, 20.265], [0.553, 5.653, 24.404], [5.554, 8.946, 16.762], [2.994, 9.152, 24.351], [6.809, 9.249, 20.179], [0.216, 0.403, 22.596], [2.935, 0.413, 22.4], [5.41, 2.296, 18.903], [5.476, 5.744, 16.949], [1.692, 3.896, 23.986], [8.237, 2.151, 24.358], [3.358, 6.28, 15.389], [0.227, 7.4, 22.586], [4.797, 2.239, 16.836], [8.2, 7.401, 22.386], [7.966, 0.456, 20.238], [0.242, 2.193, 18.964], [2.577, 10.401, 15.677], [0.552, 9.146, 24.402], [6.668, 3.933, 18.664], [9.3, 5.614, 20.669], [9.223, 3.878, 18.519], [8.323, 5.775, 16.735], [2.008, 10.176, 17.211], [4.872, 5.779, 15.353], [9.351, 7.63, 18.834], [4.119, 2.653, 15.362], [9.679, 0.148, 19.077], [0.081, 8.924, 19.289], [4.104, 5.636, 20.776], [2.369, 3.184, 15.42], [4.659, 0.432, 19.01], [8.829, 2.067, 14.095], [3.693, 5.981, 12.096], [1.276, 7.576, 18.902], [10.078, 1.79, 17.087], [1.986, 1.045, 18.34], [10.412, 2.711, 14.443], [5.984, 7.036, 14.784], [0.182, 5.702, 18.952], [8.965, 4.24, 16.749], [1.079, 4.859, 13.766], [4.957, 4.068, 14.74], [1.359, 9.465, 20.355], [3.505, 8.361, 13.416], [8.348, 8.889, 16.348], [4.616, 9.58, 14.754]]}, "notes_on_the_results": {"known_limit": "Where our DFT code holds a lanthanide's 4f shell in the core, it uses pslibrary's PAW files with an added f projector. That projector was set by agreement with VASP, so a repeat in VASP isn't wholly independent. "}, "run_times": ["melt and quench of 2 cells with the learned potential PET-MAD, 64 runs (170 atoms): 2,067 to 5,485 s each on 4 vCPUs (AMD EPYC, Intel Xeon).", "r²SCAN relaxation in our DFT code, 127 runs (170 atoms): 118 to 1,572 s each on 16 vCPUs (AMD EPYC, Intel Xeon).", "HSE06 single point in our DFT code, 4 runs (170 atoms): 917 to 1,765 s each on 16 vCPUs (AMD EPYC, Intel Xeon)."]}